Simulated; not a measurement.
{"formula": "SrCu2S2", "space_group": "Pnma", "property": "infrared spectrum", "method": {"name": "r²SCAN, from the harmonic vibrations at Γ and the Born charges", "program": "our DFT code", "known_error": "In our tests of r²SCAN on 200 measured infrared and Raman lines of 41 crystals, half of the frequencies were within 1.6% and nine in ten within 7%, soft ones worst, but no intensity was compared with a measurement."}, "notes": ["By symmetry, the optical modes are 10Ag + 5B1g + 10B2g + 5B3g, seen in Raman spectra alone; 9B1u + 4B2u + 9B3u, seen in infrared spectra alone; and 5Au, seen in neither.", "Only a few kinds of bond are examined in naming a mode's motion, so it may also stretch others.", "The lines are at their harmonic, transverse frequencies. Stability away from Γ wasn't calculated. Intensities are areas, averaged over directions and for a mole of the formula as it's written. A relative one has the largest as 100, and is null where symmetry forbids the line. Brackets give the direction of the field that is absorbed. Only the main shares of the kinetic energy are given.", "The remaining notes are on the crystal's structure and ground state.", "r²SCAN puts Cu's and Ag's filled d levels too high, so such a compound's gap is typically 0.6 to 1.1 eV too narrow, and can close."], "structure": {"cell": {"a": 9.212, "b": 3.893, "c": 10.034}, "sites": [["Sr", "4c", 0.249, 0.25, 0.1843], ["Cu", "4c", 0.0536, 0.25, 0.9005], ["Cu", "4c", 0.0757, 0.25, 0.4557], ["S", "4c", 0.3298, 0.25, 0.4692], ["S", "4c", 0.4812, 0.25, 0.8228]], "relaxed_in": "r²SCAN", "starting_structure": "a calculated one from the Open Quantum Materials Database"}, "values": {"infrared_active_lines": 22, "strongest_line_cm-1": 210, "its_intensity_km_per_mol": 431, "total_intensity_km_per_mol": 1181, "highest_polar_longitudinal_frequency_cm-1": 289, "lines": [{"frequency_cm-1": 50, "symmetry": "Au", "relative_intensity": null, "raman_active": false, "kinetic_energy": "Cu 79%"}, {"frequency_cm-1": 55, "symmetry": "B3g", "relative_intensity": null, "raman_active": true, "kinetic_energy": "Cu 58%, Sr 25%, S 17%"}, {"frequency_cm-1": 62, "symmetry": "B1g", "relative_intensity": null, "raman_active": true, "kinetic_energy": "Cu 72%, S 20%"}, {"frequency_cm-1": 64, "symmetry": "B2u (∥ b)", "relative_intensity": 0, "raman_active": false, "kinetic_energy": "Cu 89%"}, {"frequency_cm-1": 71, "symmetry": "Ag", "relative_intensity": null, "raman_active": true, "kinetic_energy": "Cu 68%, Sr 27%"}, {"frequency_cm-1": 72, "symmetry": "Au", "relative_intensity": null, "raman_active": false, "kinetic_energy": "Cu 69%, Sr 16%"}, {"frequency_cm-1": 73, "symmetry": "B1u (∥ c)", "relative_intensity": 1, "raman_active": false, "kinetic_energy": "Cu 60%, Sr 31%"}, {"frequency_cm-1": 74, "symmetry": "B1u (∥ c)", "relative_intensity": 0, "raman_active": false, "kinetic_energy": "Cu 75%, Sr 19%"}, {"frequency_cm-1": 78, "symmetry": "Ag", "relative_intensity": null, "raman_active": true, "kinetic_energy": "Cu 56%, Sr 37%"}, {"frequency_cm-1": 79, "symmetry": "B3u (∥ a)", "relative_intensity": 0, "raman_active": false, "kinetic_energy": "Cu 89%"}, {"frequency_cm-1": 83, "symmetry": "Ag", "relative_intensity": null, "raman_active": true, "kinetic_energy": "Sr 45%, Cu 43%"}, {"frequency_cm-1": 84, "symmetry": "B2g", "relative_intensity": null, "raman_active": true, "kinetic_energy": "Cu 91%"}, {"frequency_cm-1": 88, "symmetry": "B2g", "relative_intensity": null, "raman_active": true, "kinetic_energy": "Cu 92%"}, {"frequency_cm-1": 89, "symmetry": "B1g", "relative_intensity": null, "raman_active": true, "kinetic_energy": "Sr 85%"}, {"frequency_cm-1": 93, "symmetry": "B3u (∥ a)", "relative_intensity": 0, "raman_active": false, "kinetic_energy": "Cu 66%, Sr 28%"}, {"frequency_cm-1": 99, "symmetry": "B3g", "relative_intensity": null, "raman_active": true, "kinetic_energy": "Sr 73%, Cu 26%"}, {"frequency_cm-1": 100, "symmetry": "Ag", "relative_intensity": null, "raman_active": true, "kinetic_energy": "Cu 66%, Sr 30%"}, {"frequency_cm-1": 100, "symmetry": "Au", "relative_intensity": null, "raman_active": false, "kinetic_energy": "Sr 70%, Cu 29%"}, {"frequency_cm-1": 105, "symmetry": "B2g", "relative_intensity": null, "raman_active": true, "kinetic_energy": "Cu 83%"}, {"frequency_cm-1": 107, "symmetry": "B2u (∥ b)", "relative_intensity": 5, "raman_active": false, "kinetic_energy": "Sr 56%, Cu 42%"}, {"frequency_cm-1": 112, "symmetry": "B3u (∥ a)", "relative_intensity": 3, "raman_active": false, "kinetic_energy": "Cu 66%, Sr 31%"}, {"frequency_cm-1": 114, "symmetry": "B1g", "relative_intensity": null, "raman_active": true, "kinetic_energy": "Cu 75%, S 21%"}, {"frequency_cm-1": 115, "symmetry": "B3g", "relative_intensity": null, "raman_active": true, "kinetic_energy": "Cu 76%, S 23%"}, {"frequency_cm-1": 116, "symmetry": "B1u (∥ c)", "relative_intensity": 0, "raman_active": false, "kinetic_energy": "Cu 76%, Sr 19%"}, {"frequency_cm-1": 120, "symmetry": "B3u (∥ a)", "relative_intensity": 16, "raman_active": false, "kinetic_energy": "Cu 60%, Sr 32%"}, {"frequency_cm-1": 126, "symmetry": "B1u (∥ c)", "relative_intensity": 0, "raman_active": false, "kinetic_energy": "Cu 60%, Sr 33%"}, {"frequency_cm-1": 127, "symmetry": "Ag", "relative_intensity": null, "raman_active": true, "kinetic_energy": "Cu 53%, Sr 41%"}, {"frequency_cm-1": 132, "symmetry": "B2g", "relative_intensity": null, "raman_active": true, "kinetic_energy": "Sr 85%"}, {"frequency_cm-1": 140, "symmetry": "B2g", "relative_intensity": null, "raman_active": true, "kinetic_energy": "Cu 66%, Sr 26%"}, {"frequency_cm-1": 144, "symmetry": "B1u (∥ c)", "relative_intensity": 3, "raman_active": false, "kinetic_energy": "Cu 47%, Sr 46%"}, {"frequency_cm-1": 150, "symmetry": "Ag", "relative_intensity": null, "raman_active": true, "kinetic_energy": "Cu 84%"}, {"frequency_cm-1": 157, "symmetry": "B2g", "relative_intensity": null, "raman_active": true, "kinetic_energy": "Sr 68%, Cu 25%"}, {"frequency_cm-1": 157, "symmetry": "B3u (∥ a)", "relative_intensity": 3, "raman_active": false, "kinetic_energy": "Sr 62%, Cu 28%"}, {"frequency_cm-1": 164, "symmetry": "B2u (∥ b)", "relative_intensity": 60, "raman_active": false, "kinetic_energy": "S 84%", "motion": "stretches Cu–S"}, {"frequency_cm-1": 167, "symmetry": "Au", "relative_intensity": null, "raman_active": false, "kinetic_energy": "S 93%", "motion": "stretches Cu–S"}, {"frequency_cm-1": 174, "symmetry": "B3u (∥ a)", "relative_intensity": 52, "raman_active": false, "kinetic_energy": "S 62%, Cu 24%"}, {"frequency_cm-1": 182, "symmetry": "B2g", "relative_intensity": null, "raman_active": true, "kinetic_energy": "S 83%, Cu 15%"}, {"frequency_cm-1": 187, "symmetry": "B1u (∥ c)", "relative_intensity": 0, "raman_active": false, "kinetic_energy": "S 82%, Cu 16%"}, {"frequency_cm-1": 196, "symmetry": "Ag", "relative_intensity": null, "raman_active": true, "kinetic_energy": "S 79%, Cu 15%"}, {"frequency_cm-1": 204, "symmetry": "B1g", "relative_intensity": null, "raman_active": true, "kinetic_energy": "S 72%, Cu 28%", "motion": "stretches Cu–S"}, {"frequency_cm-1": 208, "symmetry": "B3g", "relative_intensity": null, "raman_active": true, "kinetic_energy": "S 77%, Cu 23%", "motion": "stretches Cu–S"}, {"frequency_cm-1": 210, "symmetry": "B1u (∥ c)", "relative_intensity": 100, "raman_active": false, "kinetic_energy": "S 74%, Sr 17%", "motion": "stretches Cu–S"}, {"frequency_cm-1": 223, "symmetry": "B3u (∥ a)", "relative_intensity": 2, "raman_active": false, "kinetic_energy": "S 90%", "motion": "stretches Cu–S"}, {"frequency_cm-1": 244, "symmetry": "Au", "relative_intensity": null, "raman_active": false, "kinetic_energy": "S 83%, Cu 16%", "motion": "stretches Cu–S"}, {"frequency_cm-1": 246, "symmetry": "B2u (∥ b)", "relative_intensity": 18, "raman_active": false, "kinetic_energy": "S 84%", "motion": "stretches Cu–S"}, {"frequency_cm-1": 248, "symmetry": "Ag", "relative_intensity": null, "raman_active": true, "kinetic_energy": "S 85%"}, {"frequency_cm-1": 259, "symmetry": "B3u (∥ a)", "relative_intensity": 6, "raman_active": false, "kinetic_energy": "S 93%", "motion": "stretches Cu–S"}, {"frequency_cm-1": 259, "symmetry": "B2g", "relative_intensity": null, "raman_active": true, "kinetic_energy": "S 98%"}, {"frequency_cm-1": 264, "symmetry": "B3g", "relative_intensity": null, "raman_active": true, "kinetic_energy": "S 82%, Cu 17%", "motion": "stretches Cu–S"}, {"frequency_cm-1": 264, "symmetry": "B1g", "relative_intensity": null, "raman_active": true, "kinetic_energy": "S 82%, Cu 16%", "motion": "stretches Cu–S"}, {"frequency_cm-1": 266, "symmetry": "B1u (∥ c)", "relative_intensity": 0, "raman_active": false, "kinetic_energy": "S 92%", "motion": "stretches Cu–S"}, {"frequency_cm-1": 284, "symmetry": "Ag", "relative_intensity": null, "raman_active": true, "kinetic_energy": "S 88%", "motion": "stretches Cu–S"}, {"frequency_cm-1": 286, "symmetry": "B3u (∥ a)", "relative_intensity": 0, "raman_active": false, "kinetic_energy": "S 96%", "motion": "stretches Cu–S"}, {"frequency_cm-1": 289, "symmetry": "B1u (∥ c)", "relative_intensity": 0, "raman_active": false, "kinetic_energy": "S 94%", "motion": "stretches Cu–S"}, {"frequency_cm-1": 305, "symmetry": "B2g", "relative_intensity": null, "raman_active": true, "kinetic_energy": "S 93%", "motion": "stretches Cu–S"}, {"frequency_cm-1": 314, "symmetry": "B2g", "relative_intensity": null, "raman_active": true, "kinetic_energy": "S 92%", "motion": "stretches Cu–S"}, {"frequency_cm-1": 323, "symmetry": "Ag", "relative_intensity": null, "raman_active": true, "kinetic_energy": "S 99%", "motion": "stretches Cu–S"}]}, "ground_state": {"method": "r²SCAN", "program": "our DFT code", "energy_above_hull_meV_per_atom": 12, "magnetic_order": "none"}, "notes_on_the_results": {"notes": ["The Born charges, as means over directions and each element's atoms, are 2.75 for Sr, 0.79 for Cu and −2.17 for S.", "The remaining notes are on the crystal's structure and ground state.", "An estimate puts this formula's other structure higher. It rests on a stored DFT result in VASP's r²SCAN+rVV10, shifted by a fit to the scale of our DFT code's r²SCAN. Only the shift depends on a structure that a learned potential relaxed."]}, "run_times": {"this_property": ["Our DFT code, r²SCAN DFPT Γ-point phonons, permittivity and Born charges with their ground state (20 atoms, 72 k-points, further k-points of its own for the field's response): 1.8 min on 16 vCPUs (AMD EPYC)."]}}